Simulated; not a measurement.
{"formula": "KSrFeBr5", "space_group": "C2/c", "property": "magnetic ground state among collinear orders", "method": {"name": "r²SCAN+U+rVV10 (U = 2.5 eV on Fe)", "program": "dft", "known_error": "On oxides and halides with a U in our tests, it told rightly whether a magnet has a net moment or is an antiferromagnet in 158 of 184, missed measured ordered moments by 0.3 μB on average, and gave an order to 10 of 11 that really have none. Its competing phases and elements may have used any of our builds. Put on one zero, their energies agreed within 0.13 meV per atom in nine of ten, but about one magnetic run in fifty ended in another state."}, "notes": ["The moments are spins alone, and a site's is that within a sphere whose radius is about 0.4 of its atom's shortest bond.", "In our tests on five chlorides and bromides, the gap in r²SCAN with a U was up to 1.5 eV too narrow."], "caution": "Some of these results are doubtful; see the notes after them.", "structure": {"cell": {"a": 9.388, "b": 12.663, "c": 10.358, "beta": 112.32}, "sites": [["K", "4e", 0, 0.3576, 0.25], ["Sr", "4a", 0, 0, 0], ["Fe", "4e", 0, 0.6812, 0.25], ["Br", "4e", 0, 0.1066, 0.25], ["Br", "8f", 0.1355, 0.2107, 0.6354], ["Br", "8f", 0.1653, 0.4324, 0.9447]], "relaxed_in": "r²SCAN+U+rVV10 (U = 2.5 eV on Fe)", "starting_structure": "a calculated one from the Alexandria database"}, "values": {"magnetic_order": "antiferromagnetic", "kind_of_order_is_decided_in_this_method": false, "net_moment_μB_per_formula_unit": 0.0, "site_moments_μB": {"Fe": [3.57, -3.57]}, "list_of_orders": [{"order": "the ground state's order (spins opposed in all of the Fe–Fe pairs at 5.78 Å and none at 6.92 Å)", "energy_meV_per_magnetic_atom": -0.4}, {"order": "spins opposed in none of the Fe–Fe pairs at 5.78 Å and all at 6.92 Å", "energy_meV_per_magnetic_atom": -0.4}, {"order": "spins opposed in half of the Fe–Fe pairs at 5.78 Å and half at 6.92 Å", "energy_meV_per_magnetic_atom": -0.4}, {"order": "spins opposed in half of the Fe–Fe pairs at 5.78 Å and none at 6.92 Å", "energy_meV_per_magnetic_atom": -0.3}, {"order": "parallel spins", "energy_meV_per_magnetic_atom": 0}]}, "ground_state": {"method": "r²SCAN+U+rVV10", "program": "dft", "energy_above_hull_meV_per_atom": 81}, "notes_on_the_results": {"notes": ["By their coarse meshes of k-points, the list's energies can be several meV off.", "The lowest orders that were compared lie within 1 meV per magnetic atom of each other, so in this method the crystal would order only below about 10 K, if at all, unless other pairs of spins couple more strongly.", "The magnetic order is undecided, since the lowest states are too close to rank with confidence. One of them has a net moment of 4.0 μB per formula unit, and the values are for another. Spins are opposed in all of the Fe–Fe pairs at 5.78 Å and in none at 6.92 Å. The spins form alternating (100) layers, 4.3 Å apart.", "This is the lowest state found from ten collinear starts. The list's distances and energies, per Fe, are from rougher runs with fewer k-points, on the structure relaxed from parallel spins. With the full k-points, and relaxed only where that promised a gain, this state lies 0.4 meV per Fe below parallel spins. Relaxing this order promised next to no gain, so its structure is the one to which the parallel start relaxed. The list leaves out further states, from −0.3 up.", "The electrons with a U may settle in several states, and this is the lowest that a search found in this cell."]}}